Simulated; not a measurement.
{"formula": "Zr2BSe", "space_group": "R-3m", "property": "orbital make-up of the electronic states", "method": {"name": "r²SCAN, with Löwdin's projections of the states", "program": "our DFT code", "known_error": "In our tests on 61 crystals, our DFT code and VASP agreed within 0.05 eV on a centre and 1 point on a share nine times in ten, but another choice of orbitals often changes a share by 10 to 60% of itself, and typically moves a centre by 0.1 eV, or by 0.3 for an early metal's d and 0.7 for a metal's p."}, "notes": ["Our DFT code projects the states on free atoms' orbitals, made orthogonal by Löwdin's method, and our own script averages over energy, so counts and shares are approximate.", "A shell's centre is the mean energy of the middle 80% of its filled states, over all its element's atoms, and its marks are the means around their 10% and 90% points. Its count includes its share of the bonds, so a formally empty shell has one too.", "Energies are from the Fermi level, and states are counted down to −17 eV. A shell may have gaps between its marks, so its centre is a mean and needn't be a level. Weight in a distant band can pull a mark far out, and the centre too.", "Densities of states are of both spins, and are converged to about 5%, except beside narrow peaks and in dips. Those at the Fermi level are averaged over about 0.1 eV, so beside a steep edge they take in its tail.", "The rest of the states lies in shells that aren't named, such as most elements' outer s, or in no orbital, as between the atoms. Most metals' empty p shells aren't projected on, so their neighbours' counts and shares take in part of that weight.", "These states are calculated without spin–orbit coupling, which would split Se 4p."], "values": {"filled_shells": {"Zr 4d": {"electrons_per_atom": 2.9, "centre_eV": -2.83, "lower_mark_eV": -6.8, "upper_mark_eV": -0.7}, "B 2p": {"electrons_per_atom": 2.6, "centre_eV": -2.02, "lower_mark_eV": -3.5, "upper_mark_eV": -1.2}, "Se 4p": {"electrons_per_atom": 4.6, "centre_eV": -4.55, "lower_mark_eV": -6.1, "upper_mark_eV": -2.5}}, "states_at_the_fermi_level_per_eV_per_atom": 0.32, "mean_states_per_eV_per_atom_in_ranges_from_the_fermi_level": {"−1.5 to 0 eV": 0.35, "−0.3 to 0 eV": 0.3, "0 to 0.3 eV": 0.39, "0 to 1.5 eV": 0.41}, "shares_at_the_fermi_level_percent": {"Zr 4d": 78, "B 2p": 10, "Se 4p": 8, "the rest": 4}, "states_at_the_fermi_level_per_eV_per_atom_of_its_element": {"Zr 4d": 0.5, "B 2p": 0.13, "Se 4p": 0.11}}, "structure": {"cell": {"a": 3.585, "c": 19.005}, "sites": [["Zr", "6c", 0, 0, 0.2665], ["B", "3a", 0, 0, 0], ["Se", "3b", 0, 0, 0.5]], "relaxed_in": "r²SCAN", "starting_structure": "a calculated one from the Alexandria database"}, "ground_state": {"method": "r²SCAN", "program": "our DFT code", "energy_above_hull_meV_per_atom": 44, "magnetic_order": "none"}, "notes_on_the_results": {"notes": ["Within 1.5 eV of the Fermi level the density of states, per eV and atom and averaged over about 0.1 eV, is highest (1.27) at the lower end of that range. Within 1.5 eV of the Fermi level it is lowest (0.15) at −1.00 eV.", "The remaining notes are on the crystal's structure and ground state.", "The crystal lies 44 meV per atom above another structure of this formula, one from our own calculations in space group P6_3/mmc."]}, "run_times": {"this_property": ["Our DFT code, r²SCAN single point with density of states (4 atoms, 12×12×12 k-mesh, 21×21×21 k-mesh for the density of states): 10 s on 16 vCPUs (AMD EPYC)."]}}